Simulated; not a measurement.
{"material": "amorphous Sb₃₆Ge₂₈S₁₉Te₁₇", "nominal_atomic_percent": {"Ge": 28.0, "S": 19.0, "Sb": 36.0, "Te": 17.0}, "how_its_cells_were_made": "A learned potential (a NEP) cooled 6 melts of about 100 atoms (starting temperature 1200 K) at 0.7 K/ps, under 0.3 GPa, and another, PET-MAD, annealed them. VASP, in r²SCAN+rVV10 without spin, then relaxed each glass's atoms and volume at 0 K. The melts were cooled under a load, which was chosen to bring six trial glasses near their measured densities. So fast a quench leaves more disorder than a real glass has, and the composition may really crystallise or unmix.", "cell": "Number 6 of 6. One cell's values scatter about the glass's.", "atoms_in_the_cell": {"Ge": 28, "S": 19, "Sb": 36, "Te": 17}, "structure": {"method": "A learned potential's quench, last relaxed in r²SCAN+rVV10 by our DFT code.", "cubic_cell_side_angstrom": 14.273, "positions_angstrom": {"Ge": [[4.08, 5.71, 2.54], [13.41, 13.24, 14.22], [11.97, 11.16, 10.16], [11.24, 7.69, 13.17], [3.92, 10.2, 11.01], [7.17, 4.62, 4.33], [4.12, 2.34, 4.76], [5.75, 0.02, 14.22], [11.31, 10.01, 13.97], [12.83, 7.76, 11.3], [4.12, 10.39, 6.78], [7.51, 6.53, 5.89], [10.68, 11.63, 12.25], [0.45, 12.15, 8.31], [4.78, 11.13, 2.42], [10.65, 4.8, 10.45], [2.68, 13.5, 11.67], [9.43, 12.41, 1.65], [6.15, 8.85, 3.11], [0.16, 6.73, 5.83], [9.54, 14.12, 4.8], [1.13, 0.36, 13.52], [4.56, 1.81, 1.41], [2.58, 4.14, 3.84], [12.56, 3.32, 3.61], [8.17, 2.95, 11.79], [7.61, 9.41, 12.85], [3.33, 7.36, 0.76]], "S": [[5.59, 3.76, 5.79], [11.58, 13.61, 12.89], [10.18, 10.16, 1.6], [2.72, 8.91, 5.92], [5.88, 9.24, 7.58], [8.1, 1.34, 9.99], [8.75, 12.2, 3.85], [5.14, 0.87, 3.42], [10.45, 3.18, 12.07], [0.47, 6.99, 3.62], [4.72, 0.55, 12.17], [12.4, 6.02, 6.35], [4.9, 3.79, 13.01], [12.94, 5.45, 11.02], [4.89, 7.11, 4.1], [7.16, 7.69, 1.38], [14.12, 11.72, 10.53], [8.97, 3.31, 4.8], [3.31, 11.56, 12.74]], "Sb": [[1.91, 3.03, 10.63], [12.13, 0.91, 10.1], [9.2, 10.36, 6.42], [9.0, 7.18, 11.87], [0.7, 8.88, 7.4], [5.97, 14.23, 10.02], [0.16, 4.79, 9.04], [0.02, 0.24, 4.14], [9.28, 8.64, 8.88], [7.05, 11.71, 0.19], [2.27, 12.32, 1.74], [8.17, 12.69, 11.93], [8.67, 1.65, 3.02], [4.75, 2.3, 8.77], [5.66, 7.62, 13.68], [11.07, 2.34, 1.6], [1.82, 1.24, 1.71], [12.32, 5.79, 0.44], [7.44, 2.52, 7.68], [13.13, 2.35, 6.14], [12.92, 10.93, 3.15], [12.54, 7.62, 2.69], [1.42, 6.25, 13.51], [6.11, 4.1, 1.82], [5.15, 6.91, 7.16], [11.13, 5.58, 4.19], [12.11, 8.79, 8.96], [3.47, 5.27, 11.74], [7.11, 5.04, 13.43], [12.04, 13.93, 6.03], [9.13, 5.95, 7.92], [1.11, 8.45, 11.62], [0.54, 3.83, 2.14], [1.98, 7.05, 9.24], [12.2, 13.74, 2.3], [1.19, 11.89, 4.37]], "Te": [[3.36, 0.87, 6.76], [6.75, 10.52, 10.59], [8.15, 1.09, 13.76], [0.27, 0.63, 8.62], [2.64, 9.45, 2.3], [9.72, 5.02, 1.33], [10.59, 12.96, 8.78], [7.48, 14.24, 6.52], [14.14, 2.47, 12.51], [4.9, 12.03, 4.97], [11.11, 2.94, 8.32], [8.61, 8.4, 4.45], [6.66, 5.72, 9.38], [13.86, 10.65, 14.18], [12.0, 10.44, 5.82], [2.09, 4.98, 6.29], [3.23, 11.93, 8.86]]}}, "density": {"method": "The volume that VASP's r²SCAN+rVV10 gave after the learned potential's quench.", "known_error": "It was about 4% under the measured density in 32 chalcogenide glasses and films.", "g_per_cm3": 5.25}, "thermal_conductivity": {"method": "Calculated by the harmonic theory of Allen and Feldman, in r²SCAN+rVV10 without spin, by our plane-wave PAW DFT code. That relaxed the cell's atoms again at its volume, to 0.003 eV/Å, and found its force constants by perturbation theory, at 300 eV and Γ. They were interpolated to 4×4×4 wavevectors. The long-ranged forces of the Born charges are left out in this cell, where the filled and empty levels at that k-point, which may be a defect's, lie within 0.5 eV, and the levels there are smeared by 0.05 eV. A mode's diffusivity sums its couplings to the others by the heat flux, and we gave that sum's delta function a Gaussian's standard deviation of 0.39 meV, which is four spacings of the lower half of the modes. The modes have Bose–Einstein statistics, and the structure is frozen at every temperature. Anharmonicity, the long free paths of sound waves, any electrons' heat and a film's interfaces are left out.", "known_error": "It usually reads low, and it failed its check on changes. For about 35 chalcogenide glasses and films at room temperature, it gave a median of about 0.75 of the measured value, and 0.6 to 1.15 for eight in ten. Most bulk selenides read about 0.7, as did Ge₂Sb₂Te₅, the best-measured film, while one laboratory's films and two Te-rich glasses mostly read high. It followed the changes among bulk Ge–Ga–Se glasses, but among like tellurides it did worse than assuming none. Other temperatures are unchecked, and many such glasses soften or crystallise below 600 K.", "at_300_k_w_per_m_k": 0.175, "along_x_y_and_z_at_300_k_w_per_m_k": [0.164, 0.179, 0.181], "by_temperature_w_per_m_k": {"100 K": 0.162, "150 K": 0.169, "200 K": 0.172, "250 K": 0.174, "300 K": 0.175, "400 K": 0.176, "500 K": 0.176, "600 K": 0.176}}, "run_times": ["r²SCAN+rVV10 relaxation, perturbation theory and Allen–Feldman sums in our DFT code (100 atoms): 1,102 s on 16 vCPUs (AMD EPYC)."]}